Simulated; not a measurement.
{"formula": "Cs3Sc3NpSe8", "space_group": "R-3m", "property": "Mössbauer parameters", "of": {"nucleus": "237Np"}, "method": {"name": "r²SCAN+rVV10", "program": "dft", "known_error": "In our tests its isomer shifts missed 6 measured ones by 6 mm/s on average, of a range of 92."}, "notes": ["The parameters are for atoms at rest. They are calculated with harder PAW data than usual. Velocities are for the γ ray of 59.54 keV. The coupling is eQVzz, for the ground level's tabulated quadrupole moment Q of +3886 mb (Stone, IAEA, INDC(NDS)-0833, 2021).", "The isomer shift is against NpAl₂, from the density at the nucleus by a straight line that is fitted to the measured shifts of 6 sites. So few sites, of which only one is in a metal, make the known error itself unsure. The one of Np(VI) was missed by 16 mm/s when it was left out of the fit. We haven't compared this nucleus's calculated couplings with measured ones.", "Spin–orbit coupling is left out, which can move the gradients at and beside Np. In our tests it moved some heavy elements' by next to nothing, and Bi's in Bi₂Se₃ by over half.", "The gradients are those of the magnetic state, whose order, uneven filling of the orbitals or slight distortion can give a site a gradient or an asymmetry that the structure's symmetry forbids.", "The remaining notes are on the crystal's structure and ground state.", "A partly filled 5f shell has several states in r²SCAN, and a calculation can end in one that is up to 0.1 eV per atom above the lowest, with another gap and another ranking of the magnetic orders.", "The ground state's moments on neptunium are the spins alone, without the orbital moments that spin–orbit coupling brings. The real moments on neptunium, and their order, may be quite different, or they may vanish.", "r²SCAN puts the filled 5f levels of neptunium too high and the empty ones too low, so the real gap may be much wider than r²SCAN's.", "With spin–orbit coupling a gap in r²SCAN+rVV10 is usually too narrow, so it needn't be nearer the real one than the gap without.", "r²SCAN+rVV10 can choose the wrong magnetic order, or give one to a crystal that really has none."], "caution": "The crystal's structure or ground state is in some doubt; see the notes after the results.", "structure": {"cell": {"a": 7.997, "c": 25.132}, "sites": [["Cs", "9d", 0.5, 0, 0.5], ["Sc", "9e", 0.5, 0, 0], ["Np", "3a", 0, 0, 0], ["Se", "6c", 0, 0, 0.2747], ["Se", "18h", 0.1613, 0.8387, 0.6063]], "relaxed_in": "r²SCAN+rVV10", "starting_structure": "a calculated one from the Alexandria database"}, "values": {"sites": {"Np": {"isomer_shift_mm_per_s": -2, "quadrupole_coupling_mm_per_s": null}}}, "ground_state": {"method": "r²SCAN+rVV10", "program": "dft", "energy_above_hull_meV_per_atom": 2, "magnetic_order": "antiferromagnetic", "kind_of_order_is_decided_in_this_method": false}, "notes_on_the_results": {"notes": ["At Np the calculation gives a quadrupole coupling eQVzz of −8.89 mm/s, from Vzz = −4.54 along c and η = 0.05, with Vzz in 10²¹ V/m².", "No quadrupole coupling is given as a value, since the f shell may be partly filled, and this calculation can't be relied on for which of its orbitals are filled.", "No hyperfine field is given, since at Np it usually comes mostly from the 5f electrons' orbital moment, which needs spin–orbit coupling.", "The remaining notes are on the crystal's structure and ground state.", "The magnetic order is undecided, since the states that were compared may fill their orbitals differently.", "The ground state's band edges weren't searched for again with spin–orbit coupling, so its gap with that may be too wide."]}, "run_times": {"this_property": ["r²SCAN+rVV10 single point with electric field gradients (30 atoms, 50 k-points, spin-polarised, 800 eV cutoff): 6.8 min on 32 vCPUs (Intel Xeon)."]}}